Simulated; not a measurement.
{"formula": "La5RuSn2", "space_group": "Pbam", "property": "surface energy and work function", "of": {"face": "(1 1 0)", "termination": "half a plane of La, with Sn at 0.60 Å beneath it as cut"}, "method": {"name": "r²SCAN on a slab", "program": "dft", "known_error": "In our r²SCAN tests, work functions were 0.2 eV too low on average and up to 0.7 (37 faces of 16 crystals), and five elements' mean surface energies within 21% of measurement; compounds' are untested."}, "notes": ["The surface stress is rough: in our test on one face of a metal, it went from 0.8 to 1.9 N/m with the mesh and the thickness.", "The cut leaves half of one plane on each side, and a face that ends in a whole plane can have very different values.", "The cut breaks 16.4 La–Sn (3.31 to 3.54 Å) and 10.9 La–La (3.63 to 4.00 Å) bonds per nm², for the two new faces together.", "The slab is bare and stoichiometric. A learned potential (PET-OMat) chose its cut and starting positions, from which r²SCAN relaxed it, with its middle held. A reconstruction may have been missed, and no other thickness was tried.", "The values leave out spin–orbit coupling."], "values": {"surface_energy_J_per_m2": 0.96, "work_function_eV": 2.77, "tensile_surface_stress_averaged_over_directions_N_per_m": 0.7, "outer_atoms_move_out_from_slab_middle_A": {"La": {"least": -0.77, "greatest": 0.06}}}, "structure": {"cell": {"a": 8.375, "b": 12.643, "c": 4.826}, "sites": [["La", "2a", 0, 0, 0], ["La", "4g", 0.1253, 0.3042, 0], ["La", "4h", 0.1921, 0.5664, 0.5], ["Ru", "2c", 0, 0.5, 0], ["Sn", "4h", 0.0845, 0.8294, 0.5]], "relaxed_in": "r²SCAN", "starting_structure": "a calculated one from the Alexandria database", "slab": {"atoms": 64, "thickness_A": 14.0, "surface_cell": {"a": 9.65, "b": 15.17, "gamma": 90.0}}}, "ground_state": {"method": "r²SCAN", "program": "dft", "energy_above_hull_meV_per_atom": 0, "magnetic_order": "none"}, "notes_on_the_results": {"notes": ["Relaxing forms new La–Ru bonds of 2.88 Å.", "Another cut of this face gives 0.9 J/m², as the mean of its two sides.", "Another cut of this face gives 0.91 J/m², as the mean of its two sides."]}, "run_times": {"this_property": ["The learned potential PET-OMat, first guess at the structure, which DFT may not use (16 atoms): 11 s on 4 vCPUs (AMD EPYC).", "The learned potential PET-OMat, screening and relaxations of candidate slabs, 3 runs (at most 112 atoms): from 33 s (1 face) to 4.3 min (14 faces) on 16 vCPUs (Intel Xeon), summing to 6.3 min.", "r²SCAN relaxation in a fixed cell, 5 runs (cell with vacuum): from 75 s (16 atoms, 40 k-points, 5 steps) to 5.0 min (64 atoms, 12 k-points, 10 steps) on 16 vCPUs, summing to 18 min.", "r²SCAN single point, 9 runs: from 74 s (16 atoms, 84 k-points, cell with vacuum) to 6.6 min (64 atoms, 24 k-points, cell with vacuum) on 16 vCPUs (Intel Xeon), summing to 30 min.", "Together these used 14 vCPU-hours.", "These runs were for 5 cuts of its faces together."]}}